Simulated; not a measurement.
{"formula": "Ti2TaW6", "space_group": "C2/m", "property": "Bader charges", "method": {"name": "r²SCAN, with Bader's analysis of the density", "program": "our DFT code", "known_error": "In our tests on over 100 crystals, our DFT code's and VASP's mean charges of an element differed by 0.01 e in the median, and by about 0.3 e at most, in perchlorates, where our DFT code's match a calculation with all the electrons."}, "notes": ["Sites are numbered by element in the order of the structure's list, and are given only where an element's atoms differ by 0.05 e or more.", "A Bader charge is not an oxidation state: in a salt it's usually smaller, and in an alloy it also counts how the atoms share the space.", "Our own script averages the atoms' charges, and gives any maximum of the density on a bond between two like atoms of a non-metal or metalloid to those atoms.", "Electrons between the atoms, as in an electride, count as an atom's unless the density has a maximum there.", "The values leave out spin–orbit coupling."], "values": {"mean_charges_e": {"Ti": 1.22, "Ta": 0.47, "W": -0.49}, "charges_of_unlike_sites_e": {"W1": -0.44, "W2": -0.39, "W3": -0.63}, "mean_basin_volumes_Å3": {"Ti": 9.8, "Ta": 15.7, "W": 18.2}}, "structure": {"cell": {"a": 13.127, "b": 4.473, "c": 5.274, "beta": 110.83}, "sites": [["Ti", "4i", 0.1139, 0, 0.567], ["Ta", "2a", 0, 0, 0], ["W", "4i", 0.2253, 0, 0.124], ["W", "4i", 0.3345, 0, 0.6716], ["W", "4i", 0.4458, 0, 0.226]], "relaxed_in": "r²SCAN", "starting_structure": "a calculated one from the Alexandria database"}, "ground_state": {"method": "r²SCAN", "program": "our DFT code", "energy_above_hull_meV_per_atom": 29, "magnetic_order": "none"}, "run_times": {"this_property": ["Our DFT code, r²SCAN single point with Bader charges (9 atoms, 588 k-points): 24 s on 16 vCPUs (AMD EPYC)."]}}